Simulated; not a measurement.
{"formula": "C12H24CuN10O8", "space_group": "P-1", "property": "magnetic ordering temperature, exchange couplings and magnons", "method": {"name": "r²SCAN+rVV10 fit to collinear orders' energies, with a classical Monte Carlo", "program": "The DFT code and UppASD 6.0.2", "known_error": "Our tests had too few crystals with such spins to give its error."}, "notes": ["These values belong to the calculated collinear order, which may well not be the real one, and another order would have others.", "The couplings are from the energies of collinear orders, with the relaxed crystal held. 14 runs were made, in cells of up to 110 atoms. The k-meshes have 12 points.", "This fit gave KCuF₃ five times its measured temperature, so with spins on Cu its temperatures may be far too high.", "The model leaves out anisotropy, which can hold a collinear order against a small gain.", "The Curie–Weiss temperature is much rougher than an ordering temperature, and can have the wrong sign where couplings compete.", "A coupling's neighbours are the number of such pairs that an atom of its first site has, on average.", "With the same couplings, quantum spins S would have mean-field and Curie–Weiss temperatures (S + 1)/S times as large as these classical ones.", "The remaining notes are on the crystal's structure and ground state.", "r²SCAN binds monovalent Cu in oxides too weakly against divalent Cu and the metal, by about 0.1 eV for each Cu atom in our test against measurement. So it makes Cu₂O unstable against CuO and Cu, though the real one is stable.", "Without a U, the gap in r²SCAN+rVV10 of a compound with moments on an open d shell can be several times too narrow.", "r²SCAN+rVV10 can choose the wrong magnetic order, or give one to a crystal that really has none."], "caution": "Some of these results are doubtful; see the notes after them.", "structure": {"cell": {"a": 6.673, "b": 8.021, "c": 9.621, "alpha": 83.65, "beta": 81.84, "gamma": 71.45}, "sites": [["Cu", "1a", 0, 0, 0], ["C", "2i", 0.1092, 0.9049, 0.7055], ["C", "2i", 0.1317, 0.6677, 0.8684], ["C", "2i", 0.1619, 0.7972, 0.5947], ["C", "2i", 0.184, 0.5515, 0.7637], ["C", "2i", 0.1985, 0.616, 0.6232], ["C", "2i", 0.2507, 0.4963, 0.5112], ["O", "2i", 0.2072, 0.1212, 0.9225], ["O", "2i", 0.2634, 0.7943, 0.1422], ["O", "2i", 0.3661, 0.319, 0.0346], ["O", "2i", 0.4792, 0.9459, 0.2839], ["N", "2i", 0.0925, 0.842, 0.8405], ["N", "2i", 0.2494, 0.5446, 0.3733], ["N", "2i", 0.3062, 0.3201, 0.533], ["N", "2i", 0.3058, 0.3945, 0.3108], ["N", "2i", 0.3391, 0.2611, 0.4057], ["H", "2i", 0.0796, 0.0461, 0.6878], ["H", "2i", 0.1209, 0.6209, 0.9782], ["H", "2i", 0.1769, 0.8533, 0.4875], ["H", "2i", 0.2104, 0.4126, 0.7923], ["H", "2i", 0.2387, 0.7098, 0.2195], ["H", "2i", 0.2632, 0.1892, 0.9809], ["H", "2i", 0.3258, 0.0696, 0.8503], ["H", "2i", 0.3291, 0.8643, 0.1878], ["H", "2i", 0.3591, 0.3465, 0.1328], ["H", "2i", 0.4262, 0.0551, 0.3351], ["H", "2i", 0.4427, 0.1494, 0.6511], ["H", "2i", 0.4883, 0.7053, 0.0117]], "relaxed_in": "r²SCAN+rVV10", "starting_structure": "a measured one from the Crystallography Open Database"}, "values": {"curie_temperature_K": null, "mean_field_temperature_K": null, "curie_weiss_temperature_K": -0.34, "model_keeps_the_order": false, "magnon_bandwidth_meV": null, "mean_spins_with_what_they_induce_μB": {"Cu": 1.0}, "chief_couplings": [{"pair": "Cu–Cu", "distance_Å": 6.67, "neighbours": 2, "J_meV": 0.0}, {"pair": "Cu–Cu", "distance_Å": 8.02, "neighbours": 2, "J_meV": -0.04}, {"pair": "Cu–Cu", "distance_Å": 9.62, "neighbours": 2, "J_meV": 0.0}]}, "ground_state": {"method": "r²SCAN+rVV10", "program": "dft", "energy_above_hull_meV_per_atom": 197, "magnetic_order": "ferromagnetic", "kind_of_order_is_decided_in_this_method": false}, "notes_on_the_results": {"notes": ["They are fitted to E = −Σ J e·e over pairs of unit vectors, so a positive J favours parallel spins. There are 4 couplings, out to 9.6 Å, which take in those of longer bonds. Of the couplings, 1 is too small to tell from none, and taken as none. The fit misses the energies by 0.00 meV per spin, where those energies span 0.10 meV per spin. One of the orders lies 0.09 meV per spin below the calculated order.", "All of one atom's couplings add up to: Cu −0.09 meV.", "Cooled in UppASD, the model ends in another collinear order, 0.09 meV per spin below this order. In that state the Cu–Cu pairs at 8.02 Å that are parallel in this order have a mean cosine of −1.00, and the Cu–Cu pairs at 9.62 Å that are parallel in this order have a mean cosine of −1.00.", "In a classical Monte Carlo (UppASD) the cooled state orders at 0.16 K, against 0.39 K in mean field. Since that state isn't the collinear order that was calculated, neither of its temperatures is given as a value. The order's stiffness depends on distant couplings, which stand in for all longer ones, so the Monte Carlo's figure is rough.", "The remaining notes are on the crystal's structure and ground state.", "Its volume ends 6% smaller than in the measured structure from which it began. The calculation leaves out thermal and zero-point expansion.", "The magnetic order is undecided, since the lowest states are too close to rank with confidence."]}, "run_times": {"this_property": ["r²SCAN+rVV10 single point, 14 runs (110 atoms, 12 k-points, spin-polarised): 14 to 27 s each on 16 vCPUs (AMD EPYC), summing to 4.9 min.", "UppASD, classical Heisenberg Monte Carlo temperature scan with the model's ground state (1 spin and 3 couplings per cell, supercells of some thousands of spins): 50 s on 16 vCPUs (AMD EPYC).", "Together these used 92 vCPU-minutes."]}}